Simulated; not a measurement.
{"material": "amorphous Si₄O₅N₂", "defect": "Ge in place of Si", "method": "These results are calculated by density functional theory, in the hybrid HSE06 unless a key names another functional. The film is modelled by 6 periodic cells, with no surface, which were chosen from 32 for a low energy, a wide gap and few dangling bonds. First learned NEP potentials quenched them from the melt at about 4 K/ps and a chosen density, with springs against gas molecules, and the learned PET-MAD-S 1.6 annealed those. r²SCAN then aged each by keeping whichever of over 100 local disturbances lowered it, and r²SCAN+rVV10 relaxed it to zero stress. Plain r²SCAN then relaxed its atoms once more. Each site is a random Si atom of a cell. The film only relaxes about the defect, and isn't melted or annealed with it, so an impurity that was there during growth may be bonded otherwise. Our plane-wave PAW DFT code relaxed each charge at fixed volume and spin, first in r²SCAN (500 eV) from distorted starts and from the neighbouring charges' structures, and then in HSE06 (450 eV) from the best of those, at the k-point (¼, ¼, ¼), with Γ too for the band edges. Spin–orbit coupling and zero-point motion are left out. Charged cells have Kumagai and Oba's correction, and vertical levels that of Gake et al., both in our own code, with the film's dielectric constants from perturbation theory in r²SCAN, at Γ in one to three of its cells.", "known_error": "In our tests, mostly on vacancies, H and main-group guests in oxides and nitrides, a site's thermodynamic level in HSE06 moved by 0.05 eV in VASP at the same structures (root mean square), by 0.2 in a cell four times as large, and by 0.2 with 60% more starts, which moved a mean of six sites by 0.1. Most hardly moved, and a few by 1 eV or more. Those starts moved HSE06's vertical levels by 0.4 eV, and formation energies in both HSE06 and r²SCAN by 0.2, apart from two sites in Si₃N₄. Where we compared them, HSE06's gaps of such cells lay from about 1.5 eV under measured ones (SiO₂ and AlN) to about 1 over (Nb₂O₅), so whether a level near an edge is in a real film's gap isn't settled.", "check_against_measurements": "We found no measured level of an identified defect in an amorphous nitride. In HSE06, eleven vertical levels in amorphous oxides were 0.9 eV from measured absorption, photoemission and detrapping energies (root mean square), which misses our bar of 0.6, though an absorption also has the attraction that these leave out. The error in a change was 1.2 eV, against 2.1 for predicting none. HSE06's thermodynamic levels in two silicate glasses failed against redox potentials in melts: under 80% of pairs were in order, and changes were worse than predicting none. A melt compensates each charge and these cells don't, and the errors follow the defect's charge, by about 1 eV for each unit.", "warnings": ["Some of these results are doubtful; see the notes after them."], "definitions": "A level is the Fermi level at which two relaxed charges are equal in energy, whatever barrier lies between them. A vertical level keeps the atoms of its first charge, and has no attraction between electron and hole. Each method's edges are its own highest filled and lowest empty levels of the same cell with nothing added. They can be tail states, and they and the film's own traps can lie on the miscoordinated atoms that a fast quench leaves. U is the level at which a charge gains an electron less that at which it loses one. It is given only at sites where every carrier is on or beside the defect, and the spin on the Ge changes in both steps with no bond between anions made or broken, so its mean needn't be the difference of the mean levels. A carrier counts as spread if under about half of it lies in a sphere of 15 atoms' volume. So small a cell can't hold a shallow, hydrogen-like state. A state with no unpaired electron is spin-restricted. Each method has its own state of each charge, which is the lowest that it found, except that one with a spread carrier has to be 0.7 eV lower to count, and one with a carrier trapped elsewhere 0.5 eV. Charges that weren't tried can be lower, as the film itself can trap further carriers. A bond is any contact within 0.45 Å of the covalent radii's sum that no third atom bridges at over 80°. Formation energies have the Fermi level at the method's own valence edge, and exchange atoms with Ge and Si. They leave out what the glass itself gained, where undoing the defect shows a gain. If the Ge held all the change, its formal valence would be the charge plus 4. An atom's spin or share is that in its Voronoi cell.", "charges_tried": ["+1", "0", "−1", "−2"], "site": "5 of 6", "place_angstrom": [8.53, 6.79, 10.74], "bonds_of_the_Si_that_was_there_in_r2scan": "N at 1.63, O at 1.67, O at 1.68, N at 1.84 Å", "the_host_cells_atoms_by_number_of_bonds_in_r2scan": {"N": {"2": 1, "3": 19}, "O": {"2": 49, "3": 1}, "Si": {"4": 40}}, "structure_before_relaxing_made_from_the_r2scan_host": {"lattice_angstrom": [[11.436, -0.091, 0.064], [-0.092, 11.406, 0.148], [0.065, 0.148, 11.152]], "positions_angstrom": {"N1": [10.45, 8.49, 7.92], "N2": [9.74, 11.21, 1.17], "N3": [2.96, 6.52, 1.05], "N4": [5.6, 7.33, 1.32], "N5": [2.16, 5.39, 9.82], "N6": [3.51, 3.82, 0.92], "N7": [4.33, 5.38, 3.16], "N8": [11.22, 1.05, 9.98], "N9": [2.45, 9.31, 1.1], "N10": [0.33, 5.61, 5.06], "N11": [7.03, 7.51, 9.93], "N12": [4.31, 1.19, 1.29], "N13": [8.2, 6.93, 7.5], "N14": [7.2, 0.73, 1.1], "N15": [5.28, 9.98, 1.99], "N16": [6.26, 11.31, 6.02], "N17": [2.19, 2.65, 9.19], "N18": [9.1, 6.66, 4.91], "N19": [1.09, 6.95, 7.54], "N20": [9.8, 6.37, 9.81], "O21": [4.19, 5.6, 5.84], "O22": [6.23, 3.07, 0.58], "O23": [2.22, 8.06, 9.94], "O24": [4.86, 5.73, 10.52], "O25": [0.94, 4.33, 7.57], "O26": [7.29, 8.11, 3.23], "O27": [6.69, 2.39, 7.07], "O28": [11.41, 8.08, 5.4], "O29": [8.11, 5.45, 2.86], "O30": [5.93, 6.0, 7.82], "O31": [3.61, 6.83, 8.09], "O32": [10.62, 11.05, 7.28], "O33": [7.74, 1.95, 4.75], "O34": [1.38, 9.65, 6.94], "O35": [5.77, 0.77, 3.4], "O36": [5.89, 3.79, 4.95], "O37": [8.21, 4.31, 6.11], "O38": [3.22, 10.98, 3.24], "O39": [0.96, 0.05, 1.4], "O40": [11.27, 3.72, 9.96], "O41": [10.38, 4.05, 3.48], "O42": [2.35, 0.18, 10.29], "O43": [8.47, 3.08, 1.95], "O44": [10.83, 7.11, 2.96], "O45": [11.01, 2.24, 1.1], "O46": [3.73, 8.16, 3.11], "O47": [1.71, 4.38, 3.02], "O48": [0.44, 7.33, 0.61], "O49": [10.23, 5.76, 7.17], "O50": [0.22, 10.03, 10.8], "O51": [4.71, 2.51, 9.94], "O52": [1.6, 0.58, 7.84], "O53": [6.08, 8.7, 7.55], "O54": [3.87, 2.71, 3.37], "O55": [4.31, 1.54, 7.54], "O56": [10.2, 5.16, 1.26], "O57": [7.99, 11.05, 3.52], "O58": [0.58, 2.87, 4.9], "O59": [8.27, 10.01, 7.29], "O60": [7.67, 9.54, 1.24], "O61": [1.11, 0.33, 5.26], "O62": [4.05, 4.14, 7.96], "O63": [9.16, 7.47, 0.86], "O64": [9.38, 10.39, 9.61], "O65": [6.46, 6.28, 4.73], "O66": [7.49, 5.68, 11.44], "O67": [6.15, 11.28, 8.44], "O68": [10.83, 0.9, 3.4], "O69": [8.9, 2.52, 10.7], "O70": [1.83, 1.58, 3.05], "Si71": [0.71, 1.43, 4.19], "Si72": [5.82, 1.01, 7.18], "Si73": [3.29, 4.06, 2.65], "Si74": [7.16, 3.13, 5.7], "Si75": [1.98, 7.77, 0.42], "Si76": [6.14, 6.56, 11.08], "Si77": [6.46, 8.71, 1.93], "Si78": [10.53, 6.76, 1.38], "Si79": [0.43, 4.24, 4.03], "Si80": [8.2, 10.95, 1.85], "Si81": [5.21, 5.24, 4.64], "Si82": [10.77, 6.86, 4.54], "Si83": [9.67, 10.0, 8.05], "Si84": [0.43, 5.59, 6.76], "Si85": [7.76, 6.69, 3.84], "Si86": [3.83, 2.69, 8.61], "Si87": [10.4, 10.98, 10.72], "Si88": [9.7, 7.01, 8.34], "Si89": [2.21, 6.85, 8.86], "Si90": [10.54, 2.49, 10.7], "Si91": [0.77, 11.15, 6.87], "Si92": [4.67, 2.62, 0.38], "Si93": [5.69, 0.29, 1.81], "Si94": [3.62, 9.64, 2.38], "Si95": [8.71, 5.83, 6.33], "Si96": [0.4, 8.38, 6.9], "Si97": [3.38, 1.22, 2.77], "Si98": [1.27, 4.06, 9.17], "Si99": [7.68, 2.35, 0.74], "Si100": [6.68, 10.19, 7.3], "Si101": [4.44, 5.62, 7.44], "Si102": [7.05, 0.5, 4.37], "Si103": [6.75, 7.35, 8.24], "Si104": [4.18, 6.84, 2.22], "Si105": [1.48, 10.52, 0.4], "Si106": [1.43, 1.13, 9.33], "Si107": [9.27, 4.42, 2.36], "Si108": [3.35, 5.38, 11.11], "Si109": [11.04, 0.76, 1.8], "Ge110": [8.53, 6.79, 10.74]}}, "gap_in_hse06_ev": 5.08, "gap_in_r2scan_ev": 4.14, "levels": [{"charges": "+1/0", "above_valence_edge_in_hse06_ev": 0.18, "below_conduction_edge_in_hse06_ev": 4.9, "above_valence_edge_in_r2scan_ev": -0.42, "notes_on_hse06": ["Here the spin changes on the atoms beside the Ge, and hardly on the Ge itself."]}, {"charges": "0/−1", "above_valence_edge_in_hse06_ev": 4.37, "below_conduction_edge_in_hse06_ev": 0.71, "above_valence_edge_in_r2scan_ev": 3.52}, {"charges": "−1/−2", "above_valence_edge_in_hse06_ev": 3.94, "below_conduction_edge_in_hse06_ev": 1.15, "above_valence_edge_in_r2scan_ev": 3.25}, {"charges": "0/−2", "above_valence_edge_in_hse06_ev": 4.15, "below_conduction_edge_in_hse06_ev": 0.93, "above_valence_edge_in_r2scan_ev": 3.38}], "vertical_levels": [{"from_charge": "+1", "to_charge": "0", "above_valence_edge_in_hse06_ev": 1.28, "below_conduction_edge_in_hse06_ev": 3.8}, {"from_charge": "0", "to_charge": "+1", "above_valence_edge_in_hse06_ev": -0.83, "below_conduction_edge_in_hse06_ev": 5.91, "notes_on_hse06": ["Here it lies within the valence band."]}, {"from_charge": "−1", "to_charge": "0", "above_valence_edge_in_hse06_ev": 2.08, "below_conduction_edge_in_hse06_ev": 3.0}, {"from_charge": "−1", "to_charge": "−2", "above_valence_edge_in_hse06_ev": 5.68, "below_conduction_edge_in_hse06_ev": -0.6, "notes_on_hse06": ["Here it lies within the conduction band."]}, {"from_charge": "−2", "to_charge": "−1", "above_valence_edge_in_hse06_ev": 2.03, "below_conduction_edge_in_hse06_ev": 3.05}], "u_by_charge_in_hse06_ev": {"−1": -0.44}, "states_in_hse06": [{"charge": "+1", "unpaired_electrons": 1, "carriers": "on or beside the defect", "lowest_of_the_charges_tried_at_fermi_levels": "below 0.18 eV", "formation_energy_in_r2scan_ev": 3.46, "correction_included_in_hse06_ev": 0.42, "bonds_of_the_added_Ge": "O at 1.76, O at 1.76, N at 1.81, N at 1.89 Å", "atoms_with_most_spin": [{"atom": "N20", "spin": 0.85, "from_the_added_atom_angstrom": 1.8, "bonds": "Si at 1.68, Ge at 1.81 Å"}], "unpaired_electrons_tried_in_either_method": [1], "starts": {"HSE06": 3, "r²SCAN": 9}, "largest_force_ev_per_angstrom": 0.016, "relaxed_positions_of_atoms_that_moved_over_0.15_angstrom": {"O63": [9.33, 7.64, 0.82], "Si88": [9.74, 7.05, 8.2]}}, {"charge": "0", "unpaired_electrons": 0, "lowest_of_the_charges_tried_at_fermi_levels": "above 0.18 eV and below 4.15 eV", "formation_energy_in_r2scan_ev": 3.04, "bonds_of_the_added_Ge": "N at 1.73, O at 1.79, O at 1.80, N at 1.94 Å", "unpaired_electrons_tried_in_either_method": [0], "starts": {"HSE06": 1, "r²SCAN": 8}, "largest_force_ev_per_angstrom": 0.012, "relaxed_positions_of_atoms_that_moved_over_0.15_angstrom": {"N20": [9.95, 6.42, 9.79]}}, {"charge": "−1", "unpaired_electrons": 1, "carriers": "on or beside the defect", "formation_energy_in_r2scan_ev": 6.56, "correction_included_in_hse06_ev": 0.29, "bonds_of_the_added_Ge": "N at 1.79, O at 1.83, O at 1.83 Å", "atoms_with_most_spin": [{"atom": "Ge110", "spin": 0.44}, {"atom": "N20", "spin": 0.22, "from_the_added_atom_angstrom": 1.8, "bonds": "Si at 1.61, Ge at 1.79 Å"}, {"atom": "N11", "spin": 0.14, "from_the_added_atom_angstrom": 2.7, "bonds": "Si at 1.64, Si at 1.65 Å"}], "unpaired_electrons_tried_in_either_method": [1], "starts": {"HSE06": 1, "r²SCAN": 14}, "largest_force_ev_per_angstrom": 0.026, "relaxed_positions_of_atoms_that_moved_over_0.15_angstrom": {"N10": [0.28, 5.53, 5.19], "N11": [6.29, 7.8, 9.65], "N20": [9.96, 6.53, 9.93], "O21": [4.07, 5.54, 5.73], "O30": [5.88, 5.99, 7.52], "O44": [11.11, 6.92, 3.09], "O53": [6.08, 8.68, 7.1], "O63": [9.39, 7.61, 1.28], "O66": [7.45, 6.0, 11.27], "O67": [6.06, 11.2, 8.33], "Si76": [6.05, 6.75, 10.9], "Si78": [10.69, 6.72, 1.52], "Si100": [6.64, 10.19, 7.16], "Si103": [6.53, 7.4, 8.08], "Ge110": [8.65, 7.32, 10.85]}}, {"charge": "−2", "unpaired_electrons": 0, "carriers": "on or beside the defect", "lowest_of_the_charges_tried_at_fermi_levels": "above 4.15 eV", "formation_energy_in_r2scan_ev": 9.81, "correction_included_in_hse06_ev": 1.19, "bonds_of_the_added_Ge": "O at 1.82, O at 1.86, N at 2.19, Si at 2.44 Å", "unpaired_electrons_tried_in_either_method": [0, 2], "starts": {"HSE06": 1, "r²SCAN": 16}, "largest_force_ev_per_angstrom": 0.045, "relaxed_positions_of_atoms_that_moved_over_0.15_angstrom": {"N10": [0.21, 5.53, 5.22], "N11": [5.94, 7.88, 9.56], "N13": [8.12, 6.87, 7.81], "N18": [9.01, 6.69, 5.07], "N20": [10.2, 6.53, 10.0], "O21": [4.05, 5.46, 5.7], "O30": [5.89, 6.01, 7.43], "O31": [3.55, 6.74, 7.97], "O44": [10.88, 6.79, 3.06], "O48": [0.55, 7.2, 0.63], "O49": [10.15, 5.8, 7.36], "O53": [6.15, 8.67, 7.02], "O56": [10.17, 5.04, 1.08], "O63": [9.42, 7.65, 0.99], "O64": [9.39, 10.56, 9.58], "O66": [7.48, 6.28, 11.05], "O67": [6.07, 11.17, 8.32], "Si76": [5.98, 6.83, 10.83], "Si78": [10.49, 6.54, 0.5], "Si84": [0.31, 5.59, 6.88], "Si88": [9.66, 7.09, 8.58], "Si95": [8.64, 5.89, 6.52], "Si100": [6.67, 10.18, 7.13], "Si101": [4.37, 5.56, 7.29], "Si103": [6.48, 7.41, 8.09], "Ge110": [8.5, 7.77, 10.62]}}], "notes_on_the_results": {"warnings": ["HSE06 often shares a hole between two O in silica, as at five of our six sites of Al there, where spin resonance finds it on one."]}}